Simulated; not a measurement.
{"material": "amorphous SiO₂/largely crystalline HfO₂ with an oxide layer of 50% Dy and 50% Ra, at 3.6×10¹⁴ cations/cm²", "family": "thinner and thicker dipole layers between amorphous silica and largely crystalline hafnia", "design": {"dopant": "Ra", "codopant": "Dy", "share": 50, "cations": 4}, "added_cations_1e14_per_cm2": {"Dy": 1.81, "Ra": 1.81}, "method": "Learned potentials made this structure. NEP89 quenched the two films, and PET-MAD relaxed them, and then, with every mass set to 25 u, melted the middle of the stack at 5000 K, held it at 3200 K for 4.5 ps, cooled it to 1400 K in 9 ps and then to 100 K, and relaxed it. r²SCAN in our DFT code at 500 eV (PAW, Γ point, dipole correction) then relaxed it for up to 12 steps, towards 0.12 eV/Å. Atoms tagged 0 stayed where the potentials put them, and those tagged 2 moved as one body. The undoped stacks' and crystalline oxides' values were calculated beforehand in our DFT code, with the same PAW files. A threshold shift is the vacuum step of a blank, which is the same stack with a layer of HfO₂, less this stack's. The learned potential is poor for open 4f shells, so it melted Y in place of Dy, and only the DFT relaxation tells the two apart. There Dy is trivalent, with its 4f electrons held in the core, so their levels are left out of the gap. The blank's layer has as many cations as this one. What HSE06 adds to the blank is taken from a blank with eight. No cell was tested for whether bonds still join the silica to the hafnia.", "check_against_measurements": "At this dose the method failed its check. With La, Al and Y, mean shifts from the blank were 0.165 V off, where predicting no shift gives 0.166, though the three came out in the measured order. From the stack with no layer, which wasn't the check's zero, they were 0.05 V off. The measured values were interpolated or scaled from other doses, and the other elements and quantities are unchecked at this one. Measured with Dy alone, in other stacks: about −0.25 V from a 1 nm cap, of which an unknown share reached the interface (Van Elshocht et al., Journal of Vacuum Science and Technology B 27, 209, 2009). No measured shift was compared for Ra.", "limits": "There is no silicon channel, gate metal or fixed charge, and the layer was put at the interface by hand. The potentials have no explicit long-range electrostatics. PET-MAD's energies favour large dipoles more than r²SCAN's do, so it probably exaggerates differences between layers. The slab's free faces can set its gap. The melt's height is fixed by an assumed volume for each oxide, which the added thickness mostly repeats.", "note": "This is one small glass. Its step scatters from glass to glass by 0.6 to 1.2 V, depending on the layer, so only the mean of many is a prediction. A state's shares are as our DFT code divides it among the atoms, and another division would give other shares.", "caution": "Some of these results are doubtful; see the notes after them.", "zero_of_the_shifts": "The blank only adds HfO₂ to HfO₂, which should shift nothing, yet its vacuum step lies 0.21 ± 0.05 V from that of the stack with no layer, for an unknown cause. So the zero of these shifts is unsure by about that much, and those from the blank were mostly more negative than the measured ones.", "threshold_shift_of_all_cells_V": {"mean": -0.518, "standard_error": 0.079, "cells": 128, "mean_from_the_stack_with_no_layer": -0.305}, "r2SCAN": {"vacuum_step_hafnia_less_silica_eV": 0.778, "slab_gap_eV": 3.484, "highest_filled_state_shares": {"O": 0.94, "Si": 0.0, "Hf": 0.05, "Ra": 0.0, "Dy": 0.0}, "lowest_empty_state_shares": {"O": 0.72, "Si": 0.26, "Hf": 0.0, "Ra": 0.0, "Dy": 0.02}, "threshold_shift_V": -2.166, "largest_force_left_eV_per_angstrom": 0.049, "dopants": {"Dy": {"effective_coordination_number": 3.69, "oxygen_bond_angstrom": 2.173, "share_of_its_oxygens_on_Si": 0.62, "share_of_its_oxygens_on_Hf": 0.62}, "Ra": {"effective_coordination_number": 7.78, "oxygen_bond_angstrom": 2.922, "share_of_its_oxygens_on_Si": 0.11, "share_of_its_oxygens_on_Hf": 0.94}}, "Si_O_Si_bridges": 44, "oxygens_on_one_Si": 8, "O_O_bonds": 0}, "structure_from_the_learned_potentials": {"cell_angstrom": [10.5, 10.5, 28.0], "elements": "O O Si O Si O O O O O Si Si O O O O O O O Si O O Si O O O O O Si O O O O Si O Si O Si O O Si O O O Si O O O Si O Si Si Si Si Si O O O O O O O O O Si Si Si Si O Si O Si O O O Hf O O O O O O O Hf Hf O O O O O Hf Hf O O O O O O Hf Hf O O Hf O Hf O O Hf Hf O Hf Hf O O Hf O Hf O O Hf O O O O O O Hf O Hf O O Hf O O O Hf O Hf Hf O O Hf Hf O O Ra O Dy Ra O O O Dy", "tags": "111011001000011111000100110010101011101010011011010000000011000001111111212212121112222111212211112111111221122112221222212122221122111211222112111111111", "positions_angstrom": [[1.906, 3.47, 12.117], [10.173, 4.697, 9.446], [2.303, 0.423, 9.431], [2.556, 7.418, 8.687], [2.384, 1.967, 11.811], [9.27, 0.488, 16.663], [2.048, 0.667, 7.86], [3.734, 3.728, 5.927], [1.462, 9.555, 9.896], [0.396, 8.59, 7.643], [4.088, 7.032, 8.337], [5.14, 9.681, 6.808], [4.251, 5.845, 7.25], [8.933, 10.197, 12.093], [5.389, 10.41, 12.037], [7.642, 3.97, 12.652], [0.086, 7.414, 9.969], [0.724, 5.706, 11.68], [7.866, 5.01, 7.538], [4.957, 4.532, 6.611], [5.914, 10.472, 8.01], [8.198, 0.046, 9.264], [1.022, 4.642, 8.501], [4.654, 8.32, 7.547], [6.156, 1.551, 10.138], [6.488, 8.865, 10.222], [7.579, 8.41, 7.839], [7.849, 2.363, 8.277], [8.679, 1.23, 12.51], [9.134, 9.117, 5.766], [7.467, 1.414, 13.657], [1.551, 3.405, 7.589], [7.122, 4.223, 9.94], [1.189, 8.236, 8.991], [6.85, 8.532, 13.038], [10.082, 5.892, 10.538], [4.61, 7.947, 11.796], [7.139, 3.821, 8.357], [3.415, 5.617, 11.787], [9.204, 5.132, 5.395], [2.078, 4.868, 11.322], [6.347, 9.361, 5.733], [3.873, 10.435, 6.135], [2.163, 4.806, 9.669], [5.946, 8.888, 11.77], [7.524, 7.031, 5.652], [6.067, 5.786, 11.791], [1.712, 1.596, 10.358], [2.306, 0.413, 6.277], [3.855, 0.203, 9.84], [7.704, 5.474, 5.989], [7.001, 9.549, 8.833], [0.225, 5.644, 5.782], [2.143, 3.384, 6.047], [7.676, 8.526, 6.213], [5.615, 3.677, 7.828], [6.231, 4.824, 5.583], [2.024, 1.841, 5.543], [4.814, 6.506, 9.65], [8.541, 1.988, 11.032], [0.423, 7.21, 5.326], [0.58, 5.734, 7.376], [1.295, 9.807, 5.611], [1.266, 4.502, 5.218], [0.193, 8.676, 6.051], [4.701, 6.432, 11.262], [7.369, 4.9, 11.395], [7.739, 1.539, 9.71], [8.613, 5.995, 11.151], [2.28, 10.096, 13.988], [4.004, 2.084, 11.629], [4.886, 0.953, 10.889], [9.196, 7.059, 20.948], [9.561, 7.766, 13.569], [7.446, 9.812, 22.721], [5.699, 8.523, 22.341], [7.361, 3.167, 18.358], [2.201, 4.539, 20.758], [10.426, 8.679, 18.419], [3.95, 2.129, 22.78], [0.746, 5.777, 14.888], [5.715, 0.129, 16.949], [1.26, 2.566, 15.86], [9.202, 3.28, 22.346], [0.448, 0.695, 21.247], [5.704, 4.531, 20.761], [0.452, 2.129, 22.774], [4.091, 3.066, 18.115], [0.52, 3.464, 18.346], [9.392, 5.24, 17.219], [9.197, 8.524, 22.34], [9.184, 7.165, 18.159], [3.944, 9.813, 22.715], [7.448, 7.371, 22.768], [1.794, 7.922, 16.63], [4.436, 0.598, 19.082], [4.031, 8.298, 18.4], [0.479, 6.214, 19.142], [7.448, 5.94, 21.241], [7.767, 7.347, 14.591], [7.173, 5.469, 14.966], [2.063, 0.728, 12.79], [5.686, 9.454, 18.654], [6.151, 2.687, 15.956], [2.22, 7.132, 18.378], [3.945, 7.373, 22.767], [3.948, 4.568, 22.713], [10.272, 1.447, 15.248], [0.545, 7.676, 15.064], [0.444, 9.814, 22.712], [3.946, 5.942, 21.241], [7.457, 3.451, 14.634], [1.661, 8.67, 13.398], [7.452, 2.127, 22.782], [3.949, 0.695, 21.253], [0.45, 4.57, 22.709], [9.032, 4.046, 18.778], [5.702, 9.782, 20.763], [2.199, 7.062, 20.943], [5.702, 3.277, 22.348], [2.201, 1.809, 20.959], [9.243, 7.585, 16.103], [5.698, 7.055, 20.951], [0.226, 0.754, 19.176], [2.196, 9.785, 20.757], [9.2, 4.534, 20.758], [2.201, 3.281, 22.343], [5.701, 1.806, 20.966], [2.477, 4.018, 18.747], [7.262, 0.58, 19.088], [9.199, 1.81, 20.962], [7.45, 0.692, 21.254], [3.609, 5.75, 19.124], [1.091, 10.338, 15.1], [7.83, 5.802, 19.1], [2.197, 8.525, 22.337], [2.138, 5.274, 17.219], [5.824, 1.935, 17.92], [0.447, 5.944, 21.236], [7.453, 4.568, 22.716], [9.192, 9.785, 20.761], [9.149, 10.261, 18.523], [0.483, 4.381, 16.251], [0.449, 7.374, 22.763], [9.996, 1.734, 13.29], [5.737, 5.583, 17.479], [3.758, 10.141, 14.57], [5.925, 10.274, 14.779], [2.247, 0.198, 17.656], [9.232, 3.264, 15.484], [7.629, 8.514, 18.444], [6.519, 8.37, 15.626], [10.43, 8.83, 11.978]]}, "structure_after_r2SCAN": {"cell_angstrom": [10.5, 10.5, 28.0], "elements": "O O Si O Si O O O O O Si Si O O O O O O O Si O O Si O O O O O Si O O O O Si O Si O Si O O Si O O O Si O O O Si O Si Si Si Si Si O O O O O O O O O Si Si Si Si O Si O Si O O O Hf O O O O O O O Hf Hf O O O O O Hf Hf O O O O O O Hf Hf O O Hf O Hf O O Hf Hf O Hf Hf O O Hf O Hf O O Hf O O O O O O Hf O Hf O O Hf O O O Hf O Hf Hf O O Hf Hf O O Ra O Dy Ra O O O Dy", "tags": "111011001000011111000100110010101011101010011011010000000011000001111111212212121112222111212211112111111221122112221222212122221122111211222112111111111", "positions_angstrom": [[1.99, 3.56, 12.087], [10.177, 4.758, 9.44], [2.347, 0.463, 9.42], [2.556, 7.418, 8.687], [2.478, 2.096, 11.696], [9.533, 0.983, 16.48], [2.048, 0.667, 7.86], [3.734, 3.728, 5.927], [1.518, 9.586, 9.852], [0.396, 8.59, 7.643], [4.088, 7.032, 8.337], [5.14, 9.681, 6.808], [4.251, 5.845, 7.25], [9.044, 10.382, 12.124], [5.445, 10.488, 12.006], [7.806, 4.1, 12.546], [0.119, 7.486, 9.992], [0.681, 5.717, 11.668], [7.866, 5.01, 7.538], [4.957, 4.532, 6.611], [5.914, 10.472, 8.01], [8.223, 0.032, 9.247], [1.022, 4.642, 8.501], [4.654, 8.32, 7.547], [6.226, 1.558, 10.103], [6.459, 8.879, 10.186], [7.579, 8.41, 7.839], [7.849, 2.363, 8.277], [8.825, 1.435, 12.478], [9.134, 9.117, 5.766], [7.656, 1.648, 13.631], [1.551, 3.405, 7.589], [7.1, 4.274, 9.908], [1.189, 8.236, 8.991], [7.039, 8.613, 12.886], [10.065, 5.977, 10.53], [4.676, 8.016, 11.835], [7.139, 3.821, 8.357], [3.363, 5.783, 11.76], [9.204, 5.132, 5.395], [2.068, 4.964, 11.309], [6.347, 9.361, 5.733], [3.873, 10.435, 6.135], [2.169, 4.836, 9.653], [6.0, 8.961, 11.756], [7.524, 7.031, 5.652], [6.034, 5.78, 11.779], [1.763, 1.696, 10.265], [2.306, 0.413, 6.277], [3.894, 0.241, 9.826], [7.704, 5.474, 5.989], [7.001, 9.549, 8.833], [0.225, 5.644, 5.782], [2.143, 3.384, 6.047], [7.676, 8.526, 6.213], [5.615, 3.677, 7.828], [6.231, 4.824, 5.583], [2.024, 1.841, 5.543], [4.821, 6.56, 9.657], [8.64, 2.08, 10.942], [0.423, 7.21, 5.326], [0.58, 5.734, 7.376], [1.295, 9.807, 5.611], [1.266, 4.502, 5.218], [0.193, 8.676, 6.051], [4.709, 6.511, 11.276], [7.381, 5.003, 11.328], [7.804, 1.537, 9.697], [8.56, 6.134, 11.017], [2.522, 10.326, 13.918], [4.091, 2.225, 11.482], [4.941, 1.012, 10.85], [9.62, 7.688, 20.745], [9.873, 7.966, 13.366], [7.871, 10.44, 22.519], [6.123, 9.151, 22.139], [7.743, 3.736, 18.194], [2.625, 5.168, 20.555], [10.829, 9.242, 18.147], [4.374, 2.758, 22.578], [1.141, 6.084, 14.691], [6.089, 0.632, 16.79], [1.62, 2.916, 15.69], [9.627, 3.909, 22.143], [0.872, 1.324, 21.044], [6.128, 5.159, 20.558], [0.876, 2.758, 22.572], [4.502, 3.613, 18.002], [0.918, 4.01, 18.195], [9.829, 5.747, 17.027], [9.621, 9.152, 22.137], [9.585, 7.709, 17.968], [4.368, 10.442, 22.513], [7.872, 8.0, 22.566], [2.208, 8.314, 16.359], [4.854, 1.15, 18.904], [4.424, 8.857, 18.212], [0.899, 6.812, 18.933], [7.872, 6.569, 21.039], [8.102, 7.687, 14.458], [7.558, 5.822, 14.798], [2.21, 0.817, 12.616], [6.096, 9.965, 18.498], [6.458, 3.214, 15.866], [2.646, 7.63, 18.143], [4.37, 8.002, 22.565], [4.372, 5.197, 22.511], [10.592, 1.838, 15.096], [0.887, 7.96, 14.915], [0.868, 10.443, 22.51], [4.371, 6.571, 21.039], [7.785, 3.816, 14.568], [1.975, 8.887, 13.312], [7.876, 2.756, 22.58], [4.373, 1.324, 21.051], [0.874, 5.198, 22.506], [9.412, 4.605, 18.61], [6.126, 10.41, 20.56], [2.623, 7.69, 20.741], [6.127, 3.906, 22.146], [2.625, 2.438, 20.757], [9.583, 8.047, 15.907], [6.122, 7.684, 20.749], [0.62, 1.339, 18.965], [2.62, 10.414, 20.555], [9.625, 5.163, 20.556], [2.625, 3.91, 22.141], [6.126, 2.435, 20.764], [2.888, 4.544, 18.602], [7.668, 1.157, 18.897], [9.623, 2.438, 20.759], [7.874, 1.321, 21.052], [4.012, 6.302, 18.922], [1.3, 10.636, 14.949], [8.261, 6.37, 18.907], [2.621, 9.154, 22.134], [2.542, 5.725, 17.027], [6.213, 2.451, 17.814], [0.872, 6.573, 21.033], [7.877, 5.196, 22.514], [9.616, 10.413, 20.558], [9.563, 10.806, 18.361], [0.894, 4.755, 16.124], [0.873, 8.002, 22.561], [10.187, 1.998, 13.126], [6.102, 6.046, 17.292], [3.986, 10.482, 14.502], [6.181, 10.589, 14.726], [2.675, 0.656, 17.465], [9.597, 3.667, 15.336], [8.043, 9.07, 18.285], [6.837, 8.702, 15.513], [10.7, 9.196, 11.932]]}, "notes_on_the_results": {"known_limit": "Where our DFT code holds a lanthanide's 4f shell in the core, it uses pslibrary's PAW files with an added f projector. That projector was set by agreement with VASP, so a repeat in VASP isn't wholly independent. "}, "run_times": ["melt and quench of 2 cells with the learned potential PET-MAD, 64 runs (153 atoms): 2,595 to 5,361 s each on 4 vCPUs (AMD EPYC, Intel Xeon).", "r²SCAN relaxation in our DFT code, 128 runs (153 atoms): 208 to 2,687 s each on 16 vCPUs (AMD EPYC, Intel Xeon).", "HSE06 single point in our DFT code, 4 runs (153 atoms): 413 to 945 s each on 16 vCPUs (AMD EPYC, Intel Xeon)."]}